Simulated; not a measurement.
{"property": "binding energies and charge levels of a defect pair", "host": "4H-SiC", "formula": "SiC", "space_group": "P6_3mc", "defect": "O on a site of C next to Si on a site of C", "symbol": "O_C–Si_C", "method": "The defects' values and the gaps are calculated by DFT, and not measured. The main ones are the hybrid HSE06's, with r²SCAN's beside them where those were obtained. The program is the DFT code, a plane-wave PAW code, at 420 eV, with one mean-value k-point in each supercell. In every functional the cell is held at r²SCAN's lattice, and the host's sites and the distances between them are r²SCAN's. At each charge r²SCAN relaxed many starts in the small cell (sites, bonds made or broken, spins and random moves), and the best of those in the main cell. HSE06 then relaxed the best few at the charges that might be stable, with further starts where a carrier might settle on one atom. In the main cell the lowest states' energies add r²SCAN's change from that k-point to a 2×2×2 mesh. Charged cells have Kumagai and Oba's correction (Phys. Rev. B 89, 195205), by our own code, with the static permittivity. Band edges are the perfect crystal's in the same functional, a hybrid's from a coarse mesh plus r²SCAN's change to a fine one, and they aren't shifted to the measured gap. As a check of the size, r²SCAN's lowest structures were relaxed again in the large cell. There is no spin–orbit coupling, dispersion term or vibrational energy. Each run's spin is collinear and fixed. Open shells with no net spin were tried only on dangling bonds in a covalent crystal, or where some moments had turned over by themselves. Holes on separate anions were mostly tried only with parallel spins, so their net spin is undecided.", "known_error": "Against 60 measured levels of pairs, most of them in Si and none a deep one in an oxide, this method's HSE06 missed by 0.09 eV on average and by at most 0.42, so close levels or spins may be in the wrong order, and 14 of the 60 came out metastable or at or beyond a band's edge. Against 18 measured binding energies HSE06 missed by 0.21 eV on average and by at most 0.74, nearly always binding too strongly. Other functionals' values weren't checked against measurements. Levels in wide-gap oxides and nitrides are probably less sure, since they move with the share of exact exchange. The large cell moved about 95% of r²SCAN's levels and bindings by 0.09 eV or less, though it tends to move a layered host's further. Searching 61 defects again, with three times the random moves, found a lower state in HSE06 for 5 of them, by 0.2 to 0.5 eV, and at 7 of 183 stable charges.", "definitions": "The two parts are nearest neighbours of their kinds of site, and an interstitial lies beside its partner or on an atom beside it. A binding energy is the separate parts' energy less the pair's, so it's positive where they attract. At a fixed charge the parts share it in the cheapest way that their counted states allow, which may leave a hole (h⁺) or an electron (e⁻) to the crystal. At a given Fermi level each has its own stable charge, and electrons come and go at that level. A neutral defect is the lowest of its neutral state and its charged ones with their carriers given to the crystal, at the band's edge or self-trapped. Each charge has the lowest sites, shape and spin that were found for it, so a level may join states on unlike sites. Levels are thermodynamic. Stable charges, structures and unlabelled values are HSE06's. A level at or just beyond an edge is of a localised state, and may lie inside the real gap, above all where HSE06's is too narrow. Another functional's values are for the same charges, from its own valence band, and may lie outside its own gap. They're left out where no such state was obtained in it, or its lowest isn't counted. A state isn't counted if a carrier has over 30% of its weight spread on the far half of the atoms, so shallow, hydrogen-like levels are missing, and such a donor or acceptor shows as charged across the gap. Nor is one in which the host breaks down at an extreme charge, by joining its anions with more holes than the parts bring or by further atoms leaving their sites, though most that have a milder charge's shape do count, as do most pairs with v_O at +2. Such states weren't searched in full. A state's energy is its cell's less the perfect cell's, with its electrons exchanged at the valence band's top and no reservoir for its atoms. Its nearest atoms are in Å from its middle. An atom's moment is the spin in its share of the cell, which can be a neighbour's dangling bond's. A small v is a vacancy.", "notes_with_values_in_HSE06_unless_they_name_another_method": [], "band_gap_eV": {"HSE06": 3.14, "r2SCAN": 2.6}, "binding_energies": {"at_fixed_charge": [{"reaction": "O_C(+2) + Si_C(0) → O_C–Si_C(+2)", "binding_eV": {"HSE06": 0.11, "r2SCAN": 0.11, "r2SCAN_in_the_large_cell": 0.12}}, {"reaction": "O_C(0) + Si_C(0) → O_C–Si_C(0)", "binding_eV": {"HSE06": 1.42, "r2SCAN": 1.39, "r2SCAN_in_the_large_cell": 1.41}}], "by_fermi_level_in_HSE06": [{"fermi_level": "the valence band's top", "reaction": "O_C(+2) + Si_C(+1) + e⁻ → O_C–Si_C(+2)", "binding_eV": {"HSE06": -0.19}}, {"fermi_level": "mid-gap", "reaction": "O_C(+2) + Si_C(0) → O_C–Si_C(+2)", "binding_eV": {"HSE06": 0.11}}, {"fermi_level": "the conduction band's bottom", "reaction": "O_C(0) + Si_C(0) → O_C–Si_C(0)", "binding_eV": {"HSE06": 1.42}}], "between_neutral_defects_in_HSE06": {"binding_eV": {"HSE06": 1.42}, "with_their_carriers_in_the_crystal": []}, "further_apart_in_r2SCAN": {"charge": 2, "about": "Some pairings beyond nearest neighbours, on the nearest pair's kinds of site, each relaxed once at its spin, with no search. A negative energy means that it's bound more strongly.", "pairings": [{"sites_apart_Å": 4.35, "energy_above_the_nearest_pair_eV": {"r2SCAN": 0.15}}, {"sites_apart_Å": 4.35, "energy_above_the_nearest_pair_eV": {"r2SCAN": 0.18}}, {"sites_apart_Å": 4.36, "energy_above_the_nearest_pair_eV": {"r2SCAN": 0.15}}]}}, "stable_charges_in_HSE06": [2, 0], "charge_transition_levels": [{"transition": "(+2/0)", "above_valence_band_eV": {"HSE06": 1.57, "r2SCAN": 1.19, "r2SCAN_in_the_large_cell": 1.17}, "below_conduction_band_in_HSE06_eV": 1.57}], "levels_of_metastable_charges_between": [{"transition": "(+2/+1)", "above_valence_band_eV": {"HSE06": 1.73, "r2SCAN": 1.31}, "below_conduction_band_in_HSE06_eV": 1.41}, {"transition": "(+1/0)", "above_valence_band_eV": {"HSE06": 1.41, "r2SCAN": 1.06}, "below_conduction_band_in_HSE06_eV": 1.73}], "parts_alone": {"O_C": {"stable_charges_in_HSE06": [2, 1, 0], "charge_transition_levels": [{"transition": "(+2/+1)", "above_valence_band_eV": {"HSE06": 2.12, "r2SCAN": 1.69, "r2SCAN_in_the_large_cell": 1.68}, "below_conduction_band_in_HSE06_eV": 1.02}, {"transition": "(+1/0)", "above_valence_band_eV": {"HSE06": 2.33, "r2SCAN": 1.97, "r2SCAN_in_the_large_cell": 1.96}, "below_conduction_band_in_HSE06_eV": 0.81}]}, "Si_C": {"stable_charges_in_HSE06": [1, 0], "charge_transition_levels": [{"transition": "(+1/0)", "above_valence_band_eV": {"HSE06": 0.3, "r2SCAN": 0.05, "r2SCAN_in_the_large_cell": 0.07}, "below_conduction_band_in_HSE06_eV": 2.84}]}}, "states": [{"method": "HSE06, with r²SCAN's change to the finer mesh in its energy", "charge": 4, "stable_for_fermi_levels_eV": null, "net_spin_μB": 2, "structure": "One O lies on a 4-fold site of C, with 4 Si at 1.85 to 2.16 Å. One Si lies on a 4-fold site of C, with 4 Si at 2.17 to 2.26 Å. Those two atoms are 3.11 Å apart. Its largest moments, in μB, are 0.50 on Si, 0.11 on Si and 0.11 on Si.", "energy_eV": {"HSE06": -697.96}, "of_which_Kumagai_Oba_correction_eV": 2.704}, {"method": "HSE06, with r²SCAN's change to the finer mesh in its energy", "charge": 3, "stable_for_fermi_levels_eV": null, "net_spin_μB": 1, "structure": "One O lies on a 4-fold site of C, with 4 Si at 1.85 to 2.32 Å. One Si lies on a 4-fold site of C, with 4 Si at 2.16 to 2.23 Å. Those two atoms are 3.12 Å apart. Its largest moments, in μB, are 0.26 on Si and 0.10 on Si.", "energy_eV": {"HSE06": -698.754}, "of_which_Kumagai_Oba_correction_eV": 1.589}, {"method": "HSE06, with r²SCAN's change to the finer mesh in its energy", "charge": 2, "stable_for_fermi_levels_eV": [0.0, 1.57], "net_spin_μB": 0, "structure": "One O lies on a 4-fold site of C, with 3 Si at 1.87 to 1.88 Å. One Si lies on a 4-fold site of C, with 4 Si at 2.15 to 2.18 Å. Those two atoms are 3.23 Å apart.", "energy_eV": {"HSE06": -699.147}, "of_which_Kumagai_Oba_correction_eV": 0.754, "nearest_atoms": ["O 0.89 0.51 1.25", "Si -0.89 -0.51 -1.25", "Si 0.70 2.26 1.90", "Si 0.89 0.51 -0.63", "Si 2.31 -0.53 1.90", "Si -2.66 0.50 -0.58", "Si -0.90 -2.55 -0.58", "Si -0.87 -0.50 -3.43", "Si -1.14 -0.66 1.94"], "next_state_found": {"method": "HSE06, with r²SCAN's change to the finer mesh in its energy", "higher_by_eV": {"HSE06": 0.05}, "net_spin_μB": 0, "structure": "One O lies on a 4-fold site of C, with 4 Si at 1.84 to 2.37 Å. One Si lies on a 4-fold site of C, with 4 Si at 2.15 to 2.18 Å. Those two atoms are 3.16 Å apart."}}, {"method": "HSE06, with r²SCAN's change to the finer mesh in its energy", "charge": 1, "stable_for_fermi_levels_eV": null, "net_spin_μB": 1, "structure": "One O lies 0.57 Å from a 4-fold site of C, with 3 Si at 1.78 to 1.81 Å. One Si lies on a 4-fold site of C, with 4 Si at 2.15 to 2.20 Å. Those two atoms are 3.28 Å apart. Its largest moments, in μB, are 0.47 on Si and 0.11 on O.", "energy_eV": {"HSE06": -697.415}, "of_which_Kumagai_Oba_correction_eV": 0.218}, {"method": "HSE06, with r²SCAN's change to the finer mesh in its energy", "charge": 0, "stable_for_fermi_levels_eV": [1.57, 3.14], "net_spin_μB": 0, "structure": "One O lies 0.75 Å from a 4-fold site of C, with 2 Si at 1.67 Å. One Si lies on a 4-fold site of C, with 4 Si at 2.17 to 2.22 Å. Those two atoms are 2.99 Å apart. Of the host's other atoms, these have drawn together: Si–Si from 3.08 to 2.48 Å.", "energy_eV": {"HSE06": -696.005}, "of_which_Kumagai_Oba_correction_eV": 0, "nearest_atoms": ["O -0.43 -1.41 -0.23", "Si 0.43 1.41 0.23", "Si 0.76 -2.03 0.76", "Si -0.81 -1.13 -1.83", "Si 2.33 0.59 0.91", "Si 0.61 1.58 -1.93", "Si 0.57 3.51 0.91", "Si -1.39 0.44 1.03", "Si -2.54 -1.76 0.94"], "next_state_found": {"method": "HSE06, with r²SCAN's change to the finer mesh in its energy", "higher_by_eV": {"HSE06": 0.08}, "net_spin_μB": 0, "structure": "One O lies 0.76 Å from a 4-fold site of C, with 2 Si at 1.67 Å. One Si lies on a 4-fold site of C, with 4 Si at 2.17 to 2.23 Å. Those two atoms are 2.99 Å apart. Of the host's other atoms, these have drawn together: Si–Si from 3.08 to 2.49 Å."}}], "search": {"charges_tried": [-2, -1, 0, 1, 2, 3, 4], "r2SCAN_relaxations_in_the_small_cell": 357, "r2SCAN_relaxations_in_the_main_cell": 38, "HSE06_relaxations": 17}, "host_crystal": {"lattice": "relaxed in r²SCAN", "primitive_cell_Å": ["3.0775 0.0000 0.0000", "-1.5388 2.6652 0.0000", "0.0000 0.0000 10.0765"], "atoms_Å": ["Si 0.0000 0.0000 10.0762", "Si 0.0000 0.0000 5.0380", "Si 0.0000 1.7768 2.5194", "Si 1.5388 0.8884 7.5577", "C 0.0000 0.0000 1.8885", "C 0.0000 0.0000 6.9268", "C 0.0000 1.7768 4.4143", "C 1.5388 0.8884 9.4526"], "static_permittivity_in_r2SCAN_xx_yy_zz": [9.7, 9.7, 10.4], "supercells": {"small": {"atoms": 96, "nearest_image_Å": 10.7}, "main": {"atoms": 160, "nearest_image_Å": 12.3, "matrix": [[0, 4, 0], [2, -1, -1], [-5, -2, 0]], "k_point": [0.188, 0.145, 0.25]}, "large": {"atoms": 320, "nearest_image_Å": 15.9}}}, "run_times": ["search of many r²SCAN relaxations, four at a time, in the small cell, 10 runs (96 atoms): 526 to 1,030 s each on 16 vCPUs (AMD EPYC).", "r²SCAN relaxation, in the main cell, 42 runs: 28 to 125 s each on 8 vCPUs (AMD EPYC, Intel Xeon).", "HSE06 band edges, in the primitive cell (8 atoms): 8 s on 32 vCPUs (AMD EPYC).", "r²SCAN band edges, in the primitive cell, 2 runs (8 atoms): 6 to 10 s each on 32 vCPUs (AMD EPYC).", "HSE06 relaxation, in the main cell, 18 runs: 5 to 11 s each on one H100.", "r²SCAN single point, in the main cell on 2×2×2 k-points, 30 runs: 26 to 99 s each on 16 vCPUs (AMD EPYC, Intel Xeon).", "r²SCAN single point, in the main cell, 12 runs: 19 to 53 s each on 8 vCPUs (AMD EPYC).", "r²SCAN relaxation, in the large cell: 31 s on 32 vCPUs (AMD EPYC).", "r²SCAN relaxation, in the large cell, 2 runs: 4 to 5 s each on one H100."]}